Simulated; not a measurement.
{"what": "Modifying a surface, as before an etch: added O, on bare NbN(100)", "coverage": "12 O atoms in the cell, which is 15.5 per nm², or 3/2 for each (1×1) cell of the unreconstructed face", "series": "The coverage changes, through 1, 2, 4, 6, 8, 12 and 16 in the cell.", "method": "Plane-wave PAW DFT in our DFT code, with a smooth cutoff centred on 570 eV, a shifted 4×4 mesh, a dipole correction, and Gaussian smearing of 0.2 eV, extrapolated to zero. Slabs and gases were relaxed in r²SCAN+rVV10. RPBE and rev-vdW-DF2 are single points on the r²SCAN+rVV10 structures and lattice, and of those only rev-vdW-DF2 has dispersion. The cell keeps the untreated lattice, so a modified layer can be strained. Energies have no zero-point, thermal or spin–orbit terms, and none is a barrier. Each slab's energy had a search for lower electronic states, spin-polarised ones included. Each gas is the lowest of a few shapes, in each functional's own lowest spin, which needn't be the measured ground state.", "starting_surface": "Nb₃₂N₃₂, over 77.5 Å². The slab was cut from the bulk crystal, with 4 atomic layers. The lowest 2 are held at the bulk's places.", "search": "Basin hopping with short anneals, on the learned potentials PET-MAD-XS and PET-MAD-S (1.6), which have no spin, tried 15,091 structures, with the added atoms on the surface, in its bonds and beneath it. From the lowest, 200 more were tried on another learned potential. The lowest structures on like materials and with other added elements were also tried here, first on a learned potential. The structure shown was missed by this coverage's own search, and made from the lowest on a material with other elements of the same groups. The surface's own atoms could move, but none was added or lost. A structure didn't count if a molecule had come off, if two like added atoms had bonded, if one lay among the held atoms, or if it stood over 6 Å above the starting top. DFT calculated 19 of them and relaxed 6, with PET-MAD-S choosing the optimiser's steps. DFT ranked them without spin, apart from the few that had a search for lower states, and then tried 15 of the others again with spin. The lowest in this cell needn't be the real surface's form, nor one that it can reach.", "known_errors": "This surface's values haven't been checked against measurements. On elemental metals, r²SCAN+rVV10 overbound 14 measured adatoms by a mean 12% of their bonds (0.41 eV), and RPBE erred by 5%. Against nine measured enthalpies of reactions among main-group gases, the bare electronic energies were off by a mean 2% (0.16 eV) in r²SCAN+rVV10, 8% in RPBE, 5% in rev-vdW-DF2 and 2% in HSE06. Against four of tungsten's fluorides, which also lack spin–orbit coupling, r²SCAN+rVV10 overbound by a mean 7% (0.9 eV). Removal energies haven't been checked against measurements, and aren't etch rates. They can jump by several eV between coverages, with how well the hole heals. Of about 1,600 whose remaining atoms another calculation also reached, a fifth were over 10% lower with the rest in its lowest known form. RPBE's removal energies can be far below the others'. In one test each on Si, TiN and HfO₂, relaxing the slabs in RPBE at its own volume raised them by 1, 5 and 19% (up to 0.65 eV), which closed under a fifth of that difference. A second search, twice as hard and from another seed, ended over 0.05 eV a cell above or below the first in 3 of 78 plain overlayers, and in 33 of 76 rebuilt layers. Those 33 differed by a median 3% of the mean reaction energy (0.04 eV), and four by over 10%. On the same structures and one k-point, VASP differed from our DFT code by a mean 0.7% in both 173 reaction energies (0.01 eV) and 100 removal energies (0.03 eV). Lower structures can still have been missed. A rebuilt layer's shift of levels depends on the structure that its search ended in, which all the methods share. In 76 such layers a second search moved it by a mean 22% (0.24 eV) in r²SCAN+rVV10, and by up to 2 eV, with a change of sign. It moved 78 plain overlayers' shifts by a mean 4%, and seven of those by 0.05 to 0.5 eV.", "doubts": ["Some of these results are doubtful; see the notes after them."], "lowest_structure_in_r²SCAN+rVV10": "Back bonds broken in the cell: 25. Added atoms that lie beneath a neighbour: 1. Atoms other than H, N, O, S and halogens that lie over 1.2 Å from the starting places that they best match: 5 Nb (up to 5.4 Å; 5 lifted by over 1.5 Å, and at most 4.7).", "reaction_energies_eV (negative is downhill)": [{"reaction": "1/2 O₂(g) → O(surface)", "mean_from_the_starting_surface": {"r²SCAN+rVV10": -3.56, "RPBE": -3.13, "rev-vdW-DF2": -3.33}, "methods_on_its_sign": "they agree", "mean_from_8_to_12_in_the_cell": {"r²SCAN+rVV10": -3.24, "RPBE": -3.23, "rev-vdW-DF2": -3.06}}, {"reaction": "O(g) → O(surface)", "mean_from_the_starting_surface": {"r²SCAN+rVV10": -6.39, "RPBE": -6.02, "rev-vdW-DF2": -6.42}, "methods_on_its_sign": "they agree"}, {"reaction": "H₂O(g) → O(surface) + H₂(g)", "mean_from_the_starting_surface": {"r²SCAN+rVV10": -1.07, "RPBE": -0.77, "rev-vdW-DF2": -0.91}, "methods_on_its_sign": "they agree"}], "taking_off_an_atom": {"about": "The energy to take one atom of the surface into the gas, alone or with ligands from within 5 Å. PET-MAD-S ranked up to 12 unlike atoms that have enough within that reach, mostly with only their own and the nearest others, and DFT relaxed what the easiest of those left behind. That had no further search, so each value is an upper bound on its reaction's energy in this cell. A lone atom was taken from a modified site. Bonds and moves are net changes, since a like atom can drop into the hole. Only these products were tried.", "from_this_surface": [{"leaves_as": "NbO(g)", "its_unpaired_electrons_in_r²SCAN+rVV10": 3, "energy_eV": {"r²SCAN+rVV10": 7.19, "RPBE": 6.16, "rev-vdW-DF2": 7.13}, "methods_on_the_sign": "they agree", "bonds_cut": {"Nb–N": 1, "Nb–O": 4}, "net_bonds_gained_by_the_rest": {"Nb–O": 3}, "its_ligands": "It had 1 of its 1 ligand already.", "atoms_tried": 6, "largest_move_of_the_rest_Å": 0.53}, {"leaves_as": "NbO₂(g)", "its_unpaired_electrons_in_r²SCAN+rVV10": 1, "energy_eV": {"r²SCAN+rVV10": 6.45, "RPBE": 4.69, "rev-vdW-DF2": 5.91}, "methods_on_the_sign": "they agree", "bonds_cut": {"Nb–N": 1, "Nb–O": 6}, "net_bonds_gained_by_the_rest": {"Nb–O": 3}, "its_ligands": "It had 2 of its 2 ligands, but by the net change it left 1 of those behind, and took 1 from other atoms.", "atoms_tried": 6, "largest_move_of_the_rest_Å": 0.98}, {"leaves_as": "NO(g)", "its_unpaired_electrons_in_r²SCAN+rVV10": 1, "energy_eV": {"r²SCAN+rVV10": 6.71, "RPBE": 5.31, "rev-vdW-DF2": 6.32}, "methods_on_the_sign": "they agree", "bonds_cut": {"Nb–N": 5, "Nb–O": 1}, "its_ligands": "It had none of its 1 ligand, and took 1 from other atoms.", "atoms_tried": 8, "largest_move_of_the_rest_Å": 0.88, "with_the_rest_in_its_lowest_known_form": {"about": "Another calculation reached a lower structure of the remaining atoms, by taking NO off the surface with added O (12 in the cell), in another structure of that surface. Getting there from this one may take several hops, which weren't calculated.", "energy_eV": {"r²SCAN+rVV10": 6.53, "RPBE": 6.58, "rev-vdW-DF2": 6.19}}}], "from_the_starting_surface": [{"leaves_as": "Nb(g)", "its_unpaired_electrons_in_r²SCAN+rVV10": 5, "energy_eV": {"r²SCAN+rVV10": 8.64, "RPBE": 7.92, "rev-vdW-DF2": 9.38}, "methods_on_the_sign": "they agree", "bonds_cut": {"Nb–N": 5}, "atoms_tried": 1, "largest_move_of_the_rest_Å": 0.2}]}, "the_modified_layer": {"about": "All in r²SCAN+rVV10, as means over each group. For the surface's own atoms, two numbers are the values before and after the modification. Bonds are judged by distance. A back bond joins two of the starting surface's atoms, other than H and terminal groups, and counts as broken once it's 25% longer or another atom has gone into it. ICOHP (more negative for a stronger covalent bond, and not a bond energy) and the bond order ICOBI come from our DFT code's own, still provisional projection, and compare only between bonds of the same elements. Bader's charges are left out where their basins are in doubt. Löwdin's depend on the projection, and show only trends.", "added_atoms": [{"atoms": "5 O, bonded to 3 Nb", "height_over_those_Å": 0.48, "Bader_charge_e": -1.25, "Löwdin_charge_e": -0.74, "O–Nb": {"length_Å": 2.121, "range_Å": [1.91, 2.34], "ICOHP_eV": -4.1, "ICOBI": 0.55}}, {"atoms": "3 O, bonded to 2 Nb", "height_over_those_Å": 0.41, "Bader_charge_e": -1.13, "Löwdin_charge_e": -0.64, "O–Nb": {"length_Å": 1.971, "range_Å": [1.77, 2.27], "ICOHP_eV": -6.11, "ICOBI": 0.87}}, {"atoms": "3 O, bonded to 1 Nb", "height_over_those_Å": 1.66, "Bader_charge_e": -0.83, "Löwdin_charge_e": -0.39, "O–Nb": {"length_Å": 1.688, "ICOHP_eV": -12.44, "ICOBI": 2.09}}, {"atoms": "1 O, bonded to 3 Nb, with at least one of those over 0.6 Å above it", "height_over_those_Å": 0.36, "Bader_charge_e": -1.27, "Löwdin_charge_e": -0.78, "O–Nb": {"length_Å": 2.149, "range_Å": [2.05, 2.22], "ICOHP_eV": -3.77, "ICOBI": 0.51}}], "lowest_and_highest_added_atom_over_the_starting_top_Å": [1.76, 3.99], "mean_distance_to_the_nearest_like_added_atom_Å": {"O": 2.75}, "the_surface's_atoms": [{"atoms": "6 Nb, bonded to 1 O of the added atoms", "rise_Å": -0.14, "Bader_charge_e": [1.81, 2.13], "change_of_Löwdin_charge_e": 0.17, "back_bonds_an_atom": {"before": 5.0, "kept": 5.0}, "kept_back_bonds": {"to": "N", "length_Å": [2.19, 2.173], "ICOHP_eV": [-3.76, -4.2], "ICOBI": [0.57, 0.638]}}, {"atoms": "2 lifted Nb, bonded to 3 O of the added atoms", "rise_Å": 3.14, "Bader_charge_e": [1.71, 2.59], "change_of_Löwdin_charge_e": 0.75, "back_bonds_an_atom": {"before": 5.5, "kept": 1.0, "broken": 4.5}, "kept_back_bonds": {"to": "N", "length_Å": [2.265, 1.906], "ICOHP_eV": [-3.15, -7.47], "ICOBI": [0.467, 1.282]}}, {"atoms": "1 lifted Nb, bonded to 4 O of the added atoms", "rise_Å": 4.55, "Bader_charge_e": [1.6, 2.67], "change_of_Löwdin_charge_e": 0.89, "back_bonds_an_atom": {"before": 6.0, "kept": 1.0, "broken": 5.0}, "kept_back_bonds": {"to": "N", "length_Å": [2.295, 2.546], "ICOHP_eV": [-2.82, -1.33], "ICOBI": [0.422, 0.167]}}, {"atoms": "1 lifted Nb, bonded to 5 O of the added atoms", "rise_Å": 4.51, "Bader_charge_e": [1.6, 2.71], "change_of_Löwdin_charge_e": 0.91, "back_bonds_an_atom": {"before": 6.0, "kept": 1.0, "broken": 5.0}, "kept_back_bonds": {"to": "N", "length_Å": [2.297, 2.49], "ICOHP_eV": [-2.8, -1.48], "ICOBI": [0.419, 0.171]}}, {"atoms": "1 lifted Nb, bonded to 6 O of the added atoms", "rise_Å": 4.66, "Bader_charge_e": [1.6, 2.69], "change_of_Löwdin_charge_e": 0.87, "back_bonds_an_atom": {"before": 6.0, "kept": 0.0, "broken": 6.0}}], "broken_back_bonds_in_the_cell": 25}, "levels_eV": {"work_function_before_and_after": {"r²SCAN+rVV10": [3.18, 5.88], "RPBE": [3.0, 5.66], "rev-vdW-DF2": [3.56, 6.05]}, "its_change": {"r²SCAN+rVV10": 2.7, "RPBE": 2.66, "rev-vdW-DF2": 2.49}}, "other_structures": {"others_that_r²SCAN+rVV10_relaxed_to_within_0.01_to_0.2_eV_a_cell": 0, "some_with_other_sites_or_bonds (which needn't be the next lowest)": [{"r²SCAN+rVV10_energy_above_this_one_eV_a_cell": 1.15, "added_atoms": "6 O bonded to 3 Nb; 3 O bonded to 2 Nb, with at least one of those over 0.6 Å above it; 2 O bonded to 1 Nb; 1 O bonded to 2 Nb. Broken bonds of the surface's own: 26. New ones: 2."}, {"r²SCAN+rVV10_energy_above_this_one_eV_a_cell": 1.66, "added_atoms": "3 O bonded to 2 Nb; 3 O bonded to 2 Nb, with at least one of those over 0.6 Å above it; 2 O bonded to 1 Nb; 2 O bonded to 3 Nb; 2 O bonded to 3 Nb, with at least one of those over 0.6 Å above it. Broken bonds of the surface's own: 28. New ones: 4."}]}, "structure": {"about": "Relaxed in r²SCAN+rVV10, in Cartesian Å, and without its 32 deepest atoms.", "cell": [[8.805, 0.0, 0.0], [0.0, 8.805, 0.0], [0.0, 0.0, 26.0]], "added": ["O 2.47 0.13 12.75", "O 4.56 6.20 12.71", "O 4.50 2.30 12.66", "O 0.55 7.12 11.74", "O 0.05 4.19 10.99", "O 0.22 0.61 10.84", "O 6.51 6.40 10.58", "O 2.75 6.81 10.54", "O 2.38 2.03 10.54", "O 6.52 2.27 10.53", "O 4.21 0.21 10.53", "O 4.39 4.25 10.51"], "others": ["Nb 2.10 8.67 11.13", "Nb 4.54 6.10 11.02", "Nb 4.38 2.21 10.98", "Nb 8.44 6.05 10.68", "Nb 8.43 2.37 10.52", "N 0.02 6.77 8.92", "N 8.72 2.14 8.68", "N 6.59 0.01 8.66", "N 4.45 6.59 8.52", "N 2.21 4.42 8.51", "N 4.38 2.20 8.49", "N 2.15 8.80 8.45", "Nb 4.50 8.78 8.38", "Nb 2.29 2.37 8.37", "Nb 2.31 6.45 8.36", "Nb 8.69 0.01 8.33", "N 6.50 4.40 8.32", "Nb 6.53 6.67 8.31", "Nb 6.48 2.17 8.27", "Nb 4.38 4.38 8.18", "Nb 6.56 8.79 6.44", "N 2.17 6.61 6.38", "Nb 1.98 4.39 6.37", "Nb 2.21 0.04 6.37", "N 8.80 8.80 6.37", "N 2.16 2.19 6.35", "Nb 6.86 4.41 6.35", "N 4.37 8.80 6.33", "N 8.80 4.40 6.32", "N 6.63 6.58 6.32", "N 6.60 2.22 6.29", "N 4.38 4.40 6.29"]}, "notes_on_the_results": {"doubts": ["In r²SCAN+rVV10 the work function of the slab's held back has moved by -0.45 eV (13%), so the slab is thin for this layer."]}, "run_times": ["r²SCAN+rVV10 relaxation of the starting surface in our DFT code, with other functionals' single points (64 atoms): 2,398 s on 16 vCPUs (Intel Xeon).", "r²SCAN+rVV10 relaxations of a gas in our DFT code, with other functionals' single points, 8 runs (1 to 3 atoms): 29 to 1,162 s each on 8 vCPUs (AMD EPYC, AMD EPYC 9755, Intel Xeon).", "relaxations with the treatment undone, on the learned potential PET-MAD-S (1.6): 17 s on 32 vCPUs (Intel Xeon 6975P-C).", "r²SCAN+rVV10 relaxations of the surfaces that products leave behind, in our DFT code, with other functionals' single points, 2 runs (63 to 73 atoms): 1,122 to 9,540 s each on 32 vCPUs (Intel Xeon 6975P-C, Intel Xeon Platinum 8259CL).", "basin hopping on the learned potentials PET-MAD-XS and PET-MAD-S (1.6), 2 runs (76 atoms): 1,355 to 1,664 s each on 16 vCPUs (AMD EPYC, Intel Xeon).", "random changes to structures, with no calculation: 6 s on 4 vCPUs (AMD EPYC).", "relaxations with a learned potential, and not DFT, 3 runs (76 atoms): 1 to 29 s each on one shared H100.", "r²SCAN+rVV10 relaxations of a coverage's candidates in our DFT code, with other functionals' single points, 3 runs (76 atoms): 1,284 to 6,849 s each on 32 vCPUs (AMD EPYC 9755, Intel Xeon 6975P-C).", "a look for atoms to remove, on the learned potential PET-MAD-S (1.6): 58 s on 32 vCPUs (AMD EPYC 9755)."]}